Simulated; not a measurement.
{"formula": "MgNiIr", "space_group": "Imma", "property": "relaxed structure and formation energy", "method": {"name": "r²SCAN", "program": "dft", "known_error": "On alloys and other crystals with few anions or none in our tests, it missed measured formation enthalpies by 0.05 eV per atom and volumes by 1.5% on average. Its competing phases and elements may have used any of our builds. Put on one zero, their energies agreed within 0.13 meV per atom in nine of ten, but about one magnetic run in fifty ended in another state."}, "notes": ["A learned potential took the relaxation's first steps, and DFT finished it. No distortion of lower symmetry was looked for, except any that an order of spins or orbitals brings, so the crystal may be unstable against one.", "The values with spin–orbit coupling rest on a further run, with no atom moved and the spins started along c. All the others leave it out.", "The hull is built from a list of measured and predicted phases of these elements, in the same method. Most of those were relaxed by a learned potential and then loosely by DFT, which in a few left the potential's cell as it was.", "In our tests the cohesive energies of 22 transition metals missed by 0.4 eV per atom on average, and a compound carries its elements' errors in proportion.", "The states at the Fermi level are averaged over about 0.1 eV.", "The formation energy is relative to hcp Mg, ferromagnetic fcc Ni and fcc Ir.", "Our list of phases has no other structure of this formula, so none was compared."], "caution": "Some of these results are doubtful; see the notes after them.", "structure": {"cell": {"a": 4.794, "b": 5.112, "c": 7.076}, "sites": [["Mg", "4e", 0, 0.25, 0.6261], ["Ni", "4c", 0.25, 0.25, 0.25], ["Ir", "4a", 0, 0, 0]], "relaxed_in": "r²SCAN", "before_relaxation": {"source": "a calculated one from the Alexandria database", "space_group": "Imma", "cell": {"a": 4.851, "b": 5.162, "c": 7.129}, "sites": [["Mg", "4e", 0, 0.25, 0.6257], ["Ni", "4c", 0.25, 0.25, 0.25], ["Ir", "4a", 0, 0, 0]]}}, "values": {"formation_energy_eV_per_atom": -0.274, "energy_above_hull_meV_per_atom": 15, "cohesive_energy_eV_per_atom": 4.77, "band_gap_eV": 0.0, "states_at_fermi_level_per_eV_per_atom": 0.68, "unenhanced_sommerfeld_coefficient_mJ_per_K2_per_mol_of_atoms": 1.6, "density_g_per_cm3": 10.54, "volume_Å3_per_atom": 14.45, "magnetic_order": "ferromagnetic", "kind_of_order_is_decided_in_this_method": false, "net_moment_μB_per_formula_unit": 0.06, "formation_energy_with_spin_orbit_eV_per_atom": -0.281, "band_gap_with_spin_orbit_eV": 0.0, "states_at_fermi_level_with_spin_orbit_per_eV_per_atom": 0.64, "dimensions_of_bonding": 3, "is_polar": false, "nearest_neighbours_Å": {"Ni–Ni": 2.4, "Ni–Ir": 2.49, "Mg–Ir": 2.86}, "neighbours": {"Mg": "6 Ir (4 at 2.86 and 2 at 2.94 Å), 6 Ni (2 at 2.92 and 4 at 2.96 Å) and 4 Mg (2 at 2.97 and 2 at 3.12 Å)", "Ni": "2 Ni at 2.40 Å, 4 Ir at 2.49 Å and 6 Mg (2 at 2.92 and 4 at 2.96 Å) [icosahedron]", "Ir": "4 Ni at 2.49 Å, 2 Ir at 2.56 Å and 6 Mg (4 at 2.86 and 2 at 2.94 Å) [icosahedron]"}, "lowest_mixture_of_other_formulas": [{"formula": "Mg2Ni3Ir", "space_group": "P6_3/mmc", "share_of_atoms": 0.5, "formation_energy_eV_per_atom": -0.262, "structure_is_by_analogy": true}, {"formula": "Mg2Ir3", "space_group": "C2/m", "share_of_atoms": 0.417, "formation_energy_eV_per_atom": -0.377, "structure_is_from": "the Materials Project"}, {"formula": "Ni", "share_of_atoms": 0.083}], "energy_above_that_mixture_meV_per_atom": 15}, "notes_on_the_results": {"notes": ["The relaxed crystal is itself among the listed phases, one from Alexandria.", "The magnetic order is undecided, since the lowest states are too close to rank with confidence. DFT often gives a metal weak moments that the real one lacks, so this one's may not be real."]}, "run_times": {"relaxation_and_ground_state": ["The learned potential PET-OMat, first guess at the structure, which DFT may not use (6 atoms): 12 s on 4 vCPUs (AMD EPYC).", "r²SCAN single point (6 atoms, 5×5×5 k-mesh, spin-polarised): 8 s on 4 vCPUs (AMD EPYC).", "r²SCAN relaxation, 4 runs (6 atoms): from 10 s (8×8×8 k-mesh, spin-polarised, 5 steps) to 20 s (1,152 k-points, spin-polarised, 4 steps) on 16 vCPUs (AMD EPYC), summing to 56 s.", "r²SCAN single point, 9 runs: from 7 s (6 atoms, 384 k-points, light settings) to 85 s (12 atoms, 192 k-points, spin-polarised, light settings) on 4 vCPUs (AMD EPYC), summing to 3.5 min.", "r²SCAN single point, 3 runs (spin-polarised): from 14 s to 18 s (both of those: 12 atoms, 192 k-points, light settings) on 16 vCPUs (AMD EPYC), summing to 47 s.", "r²SCAN single point with band energies (6 atoms, 1,152 k-points, bands at 369 k-points, spin-polarised): 22 s on 16 vCPUs (AMD EPYC).", "r²SCAN single point with density of states, 2 runs (6 atoms, 6×6×6 k-mesh, 12×12×12 k-mesh for the density of states, spin-polarised): 10 to 12 s each on 16 vCPUs (AMD EPYC).", "r²SCAN+SOC single point with density of states (6 atoms, 6×6×6 k-mesh, 12×12×12 k-mesh for the density of states): 20 s on 16 vCPUs (AMD EPYC).", "Together these used 60 vCPU-minutes."]}}